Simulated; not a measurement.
{"formula": "Cd3Te2Se", "space_group": "Cc", "property": "point defect", "of": {"defect": "Se on Cd's site", "site": ["Cd", "4a", 0.0038, 0.2404, 0.5182]}, "method": {"name": "DD-RSH-CAM supercell at one k-point, with the atoms held where r²SCAN+rVV10 left them after a search in PBEsol, and corrected for its size", "program": "VASP 6.6.1, with our DFT code for the band gap and the permittivities, and pydefect 0.10.1 for the correction"}, "notes": ["Only the nearest neighbours are listed, so longer bonds may be left out.", "The remaining notes are on the crystal's structure and ground state.", "Without spin–orbit coupling, a narrow gap in r²SCAN+rVV10 of a compound of Sb, Te, Hg or Tl can be too wide as well as too narrow.", "With spin–orbit coupling a gap in r²SCAN+rVV10 is usually too narrow, so it needn't be nearer the real one than the gap without."], "caution": "Some of these results are doubtful; see the notes after them.", "values": {"host_band_gap_eV": 1.88, "stable_charges": [2, 1, 0, -2], "further_charges_may_be_stable": true, "transition_levels": [{"charges": "+2/+1", "above_valence_band_eV": 0.19, "below_conduction_band_eV": 1.68}, {"charges": "+1/0", "above_valence_band_eV": 0.43, "below_conduction_band_eV": 1.44}, {"charges": "0/-2", "above_valence_band_eV": 1.57, "below_conduction_band_eV": 0.31}]}, "structure": {"cell": {"a": 7.808, "b": 13.531, "c": 7.801, "beta": 109.37}, "sites": [["Cd", "4a", 0, 0.0756, 0], ["Cd", "4a", 0.0038, 0.2404, 0.5182], ["Cd", "4a", 0.0236, 0.4164, 0.0196], ["Te", "4a", 0.3831, 0.0846, 0.1373], ["Te", "4a", 0.3844, 0.2533, 0.6368], ["Se", "4a", 0.3839, 0.42, 0.138]], "relaxed_in": "r²SCAN+rVV10", "starting_structure": "a calculated one from the Alexandria database"}, "ground_state": {"method": "r²SCAN+rVV10", "program": "our DFT code", "energy_above_hull_meV_per_atom": 7, "magnetic_order": "none"}, "notes_on_the_results": {"notes": ["Charges from +4 to −2 were calculated, in a supercell of 48 atoms whose images lie 11.9 Å apart. There, at one mean-value k-point, away from Γ, VASP relaxed 31 defect structures with PBEsol, and then, with r²SCAN+rVV10, the best at each charge that the defect held. A relaxation stops, often at its first step in the second functional, once it is predicted to gain under 4 meV more in the first or 8 meV in the second, and that gain is counted. One that runs out of steps may have up to 50 meV left. The size correction (after Kumagai and Oba) uses a static permittivity of 10.4. Of three sites it is on the one that is lowest at a charge of +4, by 0.01 and 0.30 eV in PBEsol. Its other charges were started only there, and on another site its levels may differ.", "VASP then ran DD-RSH-CAM on five of the defect's structures and on the perfect cell, with the atoms held. Those are the states that were stable in r²SCAN or might become so, and the hybrid hasn't tested any other charge. The valence-band top is the perfect cell's highest level, moved by r²SCAN's step from its k-point to the true top, and the gap of 1.9 eV is DD-RSH-CAM's by our DFT code. These values leave out spin–orbit coupling, which narrows the ground state's gap by 0.21 eV. DD-RSH-CAM's share of exact exchange falls from 100% at short range to 14% at long range, which is the inverse of the crystal's electronic permittivity, and is half way between at 0.4 Å.", "As the Fermi level rises through the gap, the defect's charge goes from +2 to +1, then 0, then −2. (+2/+1) lies 0.19 eV above the valence-band top and 1.68 eV below the conduction-band bottom. (+1/0) lies 0.43 eV above the valence-band top and 1.44 eV below the conduction-band bottom. (0/−2) lies 1.57 eV above the valence-band top and 0.31 eV below the conduction-band bottom. It takes more than one electron at once, but there the charge −1 lies 0.08 eV higher, so near that a negative U isn't shown.", "Counting from the valence-band top, the study from r²SCAN+rVV10's energies, in HSE06's gap of 1.5 eV, has (+2/+1) at 0.03 eV; (+1/0) at 0.25 eV; (0/−2) at 1.25 eV. That puts (+2/+1) 1.44 eV, (+1/0) 1.21 eV and (0/−2) 0.21 eV below HSE06's conduction-band bottom.", "At a charge of +2, it has 1 Se at 2.70 Å and 3 Te at 2.76 to 2.79 Å, where Cd had 1 Se at 2.65 Å and 3 Te at 2.81 Å. At a charge of +1, with one unpaired electron and 60% of the atoms' spin on two Se, it has 3 Te at 2.72 to 2.78 Å and 1 Se at 3.18 Å, where Cd had 1 Se at 2.65 Å and 3 Te at 2.81 Å, and lies 0.6 Å off the site. At a charge of 0, it has 3 Te at 2.73 to 2.77 Å, where Cd had 1 Se at 2.65 Å and 3 Te at 2.81 Å (of which 1 Se is now 3.52 Å away), and lies 1.1 Å off the site. At a charge of −2, it has 1 Se at 2.48 Å and 2 Cd at 2.65 to 2.79 Å, where Cd had 1 Se at 2.65 Å and 3 Te at 2.81 Å (of which 3 Te are now 3.23 to 3.88 Å away), and lies 1.9 Å off the site, and one Se atom has moved 1.4 Å away from the defect's site.", "That near the valence-band top, and at so high a charge, (+2/+1) may not lie in the gap at all, given the error of the correction for the cell's size."], "on_the_method": {"known_error": "This sort of defect wasn't checked systematically, but donors' levels deeper than 0.1 eV were 0.4 eV from measured ones on average, and anion vacancies' 0.2 eV."}}, "run_times": {"this_property": ["Our DFT code, r²SCAN DFPT permittivity and Born charges with their ground state (12 atoms, 4×4×4 k-mesh, 6×6×6 k-mesh for the density and further k-points of its own for the field's response): 8.2 min on 16 vCPUs (Intel Xeon).", "Our DFT code, RPA@r²SCAN dielectric matrix at one q-point with its ground state (12 atoms, 1 k-point, 1,622 empty bands, 150 eV screening cutoff): 39 s on 16 vCPUs (AMD EPYC).", "Our DFT code, DD-RSH-CAM single point (12 atoms, 36 k-points): 2.8 min on 16 vCPUs (AMD EPYC).", "Our DFT code, r²SCAN single point, 2 runs (12 atoms): 49 s (3×3×3 k-mesh) and 52 s (108 k-points) on 4 vCPUs.", "Our DFT code, r²SCAN single point with band energies, 2 runs (12 atoms, 3×3×3 k-mesh): 15 s (bands at 5 k-points) and 65 s (bands at 80 k-points) on 4 vCPUs.", "Our DFT code, HSE06 single point (12 atoms, 36 k-points): 3.1 min on 16 vCPUs (AMD EPYC).", "Our DFT code, r²SCAN single point with band energies (12 atoms, 60 k-points, bands at 4 k-points): 60 s on 4 vCPUs (Intel Xeon Platinum 8259CL).", "Our DFT code, r²SCAN DFPT Γ-point phonons, permittivity and Born charges with their ground state (12 atoms, 4×4×4 k-mesh, 6×6×6 k-mesh for the density and further k-points of its own for the field's response): 17 s on one H100 GPU.", "pydefect, finite-size charge corrections, 33 runs: 2 to 3 s each on 4 vCPUs, summing to 70 s.", "Its runs, timed or not, include those on the perfect crystal, and the semilocal search for the defect's structures."]}}